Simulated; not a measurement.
{"formula": "ZrNiIr2", "space_group": "P4/mmm", "property": "optical response and colour of a metal", "method": {"name": "r²SCAN", "program": "dft", "known_error": "In our tests on 21 metals, its reflectance near 633 nm missed the measured one by 4 percentage points in the median, but by 19 to 28 in copper, TiN and AuAl₂, and in an earlier test by 38 in VN."}, "notes": ["The spectrum is that of independent particles, without local fields or spin–orbit coupling. The free electrons' damping isn't calculated, but taken as 0.1 eV. The transitions between bands are smeared by 0.1 eV, and their lifetimes, which would smooth peaks and dips, are left out.", "A reflectance is a flat surface's at normal incidence, and the colour is that of its mirror reflection in daylight. They and ε are means over polarisations. The film is free-standing and has that mean ε, and the sunlight is AM1.5G. The sphere is far smaller than the wavelength, and a value for a range is a mean over photon energy. The dip is the lowest clear local minimum from 390 to 750 nm, and its place is only rough.", "The lowest plasmon is taken as the first energy at which ε₁ rises through zero with an ε₂ under 2, or under 5 if that zero is sharp. The strongest peak of energy loss can lie far higher. Over 8 eV ε₁ often grazes zero, so the plasmon can be many eV wide, and another zero could have counted. Its energy hasn't been tested against measurement."], "values": {"unscreened_plasma_energy_of_free_electrons_eV": 5.35, "least_unscreened_plasma_energy_over_polarisations_eV": 4.64, "polarisation_of_plasmon_and_onset": "across c", "lowest_plasmon_eV": 14.03, "interband_onset_eV": null, "reflectance_percent": {"450 nm": 61, "550 nm": 53, "633 nm": 53, "650 nm": 53}, "permittivity_at_633_nm": {"ε1": 10, "ε2": 23}, "dip_in_reflectance": {"wavelength_nm": 570, "reflectance_percent": 53}, "interband_ε2": {"0.5 eV": 44, "0.75 eV": 52, "1 eV": 37, "1.25 eV": 29, "1.5 eV": 28, "2 eV": 23, "3 eV": 25, "5 eV": 10}, "colour_CIELAB": {"L*": 79, "a*": 1, "b*": -6, "C*": 6}, "sunlight_absorbed_by_an_opaque_piece_percent": 40, "daylight_through_a_10_nm_film_percent": 15, "width_of_hyperbolic_range_eV": 0.0, "absorption_of_a_small_sphere_in_water_um2_per_um3": {"400 to 700 nm": 8.5, "700 to 1350 nm": 4.3}, "mean_interband_ε2_from_800_to_2500_nm": 39}, "structure": {"cell": {"a": 3.929, "c": 3.812}, "sites": [["Zr", "1a", 0, 0, 0], ["Ni", "1c", 0.5, 0.5, 0], ["Ir", "2e", 0, 0.5, 0.5]], "relaxed_in": "r²SCAN", "starting_structure": "a calculated one from the Alexandria database"}, "ground_state": {"method": "r²SCAN", "program": "dft", "energy_above_hull_meV_per_atom": 19, "magnetic_order": "none"}, "notes_on_the_results": {"notes": ["The free electrons' plasma energy is 5.35 eV (5.7 across c and 4.6 along c). The plasmon is given for light polarised across c, where the crystal conducts best. That polarisation's ε₁ first rises through zero at 1.50 eV, but with an ε₂ of 29 that is too damped to count as a plasmon. The lowest zero that is sharp, or has little loss, is the plasmon at 14.03 eV.", "Up to 8 eV, the mean ε₂ of the transitions between bands has local peaks of 57 at 0.7 eV and 37 at 2.6 eV. For light polarised across c, the ε₂ of the transitions between bands is already over 1 at 0.3 eV, the lowest energy that is looked at, so no onset is given. A clear window, in which it stays under 1 just above the plasmon, is looked for only where the plasmon lies under 5 eV.", "At 633 nm, depending on the polarisation, it reflects 52% across c and 54% along c, a contrast of 2 points.", "The absorption of a small sphere of it in water has no strong, clear peak between 0.5 and 5 eV, but rises to 44 μm² per μm³ by 5 eV. The sphere's plasmon needs ε₁ near −3.5 and a small ε₂.", "From 0.86 eV to 1.50 eV, ε₁ is negative for one polarisation and positive for another, and that is the widest of several such stretches. But to count as hyperbolic it has to be larger in size than ε₂ in both, and no such range is 0.05 eV wide. Within that stretch it comes nearest at 1.13 eV, where ε is −13 + 34i across c and 11 + 28i along c."]}, "run_times": {"this_property": ["r²SCAN single point with independent-particle optics (4 atoms, 972 k-points, 72 bands, k·p interpolation between the k-points): 52 s on 4 vCPUs (AMD EPYC)."]}}